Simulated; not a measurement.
{"title": "The resistivity that dilute Nb adds to W", "method": "Plane-wave PAW DFT in our DFT code, at 570 eV with a Fermi–Dirac smearing of 0.1 eV. In a small cell of 64 sites, r²SCAN relaxed each defect from one or more shaken starts with no symmetry, and the lowest end was searched for lower electronic and magnetic states in each functional but LAK, which is run without spin, and only where r²SCAN finds no moment. A moment that gains under 0.01 eV is dropped. That form, and up to two within 0.2 eV of it, were then relaxed with their symmetry held in a large cell of 216 sites at the crystal's own lattice, which chose between them. The resistivity is that of a lone defect in the infinite metal, to all orders in the large cell's self-consistent potential (on 4×4×4 k-points), and is averaged over its equivalent sites and orientations. One at.% is one defect for each 100 of the crystal's atoms. PBEsol, RPBE and LAK take the same structure, scaled to their own volume of the crystal. It's the cold, dilute limit, with no phonons, clusters or Kondo effect, and with no spin–orbit coupling unless that is named.", "our tests": "In our r²SCAN tests on about ten symmetric defects in six good metals, a denser mesh or a smearing of 0.04 eV changed the resistivity by at most 2%, and a cell of half the size by at most 4% (or 5% for one very weak scatterer). On 28 impurities' places, about twice as many fresh starts of the same kinds found nothing lower by more than about 0.01 eV, but other kinds of start often did. The functionals' spread is no bound on the error. Where H, B, C, N, O, F, P, S, Cl or Ar stands for a host atom, it was also searched from farther off that site. That found a lower form or pair at about one site in five, as their records say. Other guests had that search only in a few roomy hosts. About 600 of the searched sites also had a wider search in VASP, which led to a still lower form or pair at about 4% of them, so some of the rest probably have one too.", "lab check": "This method passed its lab check on elemental metals. The main method differed from the measured residual resistivities of 67 solutes and vacancies, in 12 elemental metals, by 30% on average, where our limit for passing is 35%. The 6 vacancies were off by a factor of 1.6 on average (5 too high), and the 12 solutes in cobalt by a factor of 1.6 on average (11 too low). The worst was a magnetic solute, too low by a factor of 4.9 in r²SCAN, but within a quarter in three other functionals. The main method differed from 6 less certain values, among them Ru's only two, by a factor of 2.3 on average. We found no measurement for Rh, Ir or a compound.", "host": {"formula": "W", "structure": "bcc", "space group": "Im-3m (229)", "a, b and c in r²SCAN, Å": [3.169, 3.169, 3.169]}, "defects": [{"defect": "Nb on the W site", "the added resistivity in the dilute limit, in µΩ·cm per at.%, as a mean over directions": {"r²SCAN": 0.347, "PBEsol": 0.319, "RPBE": 0.326, "LAK": 0.396}, "the methods' range, as % of their mean": 22, "that resistivity from the small cell, in r²SCAN": {"relaxed": 0.336, "with the host's atoms left on their sites": 0.301, "relaxed, with spin–orbit coupling": 0.487}, "the relaxed defect, in r²SCAN": {"nearest atoms' distances from it, Å (and those of their sites in the perfect crystal)": ["8 W at 2.76 (2.74)", "6 W at 3.18 (3.17)"], "largest move of a host atom, Å": 0.02, "swelling of the crystal at a fixed number of sites, Å³, from the stress": 1.7, "Bader charge, e": 0.85}, "search": {"starts": 1}, "doubts": ["Some of these results are doubtful; see the notes after them."], "notes_on_the_results": {"doubts": ["Spin–orbit coupling, which these values lack, raises the small cell's by 45%."]}}], "series": ["The resistivity of Nb in place of an atom in conductors for wiring", "The resistivity of foreign atoms on the W site of W"], "structures, in r²SCAN": {"crystal": {"primitive vectors, Å": [[-1.5845, 1.5845, 1.5845], [1.5845, -1.5845, 1.5845], [1.5845, 1.5845, -1.5845]], "atoms, Å": ["W 0 0 0"], "supercell, in primitive vectors": [[6, 0, 0], [0, 6, 0], [0, 0, 6]]}, "Nb on the W site": {"place in the crystal, Å": [0.0, 0.0, 0.0], "nearest atoms, from there": ["Nb 0 0 0", "W 1.594 1.594 -1.594", "W -1.594 -1.594 1.594", "W 1.594 -1.594 1.594", "W -1.594 1.594 -1.594", "W -1.594 1.594 1.594", "W 1.594 1.594 1.594", "W 1.594 -1.594 -1.594", "W -1.594 -1.594 -1.594", "W 3.177 0 0", "W -3.177 0 0", "W 0 3.177 0", "W 0 0 3.177", "W 0 -3.177 0", "W 0 0 -3.177", "W 0 -3.172 3.172", "W 0 3.172 -3.172", "W -3.172 0 3.172", "W 3.172 3.172 0", "W 3.172 0 3.172", "W -3.172 3.172 0", "W 0 3.172 3.172", "W 0 -3.172 -3.172", "W 3.172 0 -3.172", "W 3.172 -3.172 0", "W -3.172 0 -3.172", "W -3.172 -3.172 0"]}}, "run_times": ["r²SCAN relaxation of the perfect crystal in our DFT code (1 atoms): 5 s on 8 vCPUs (AMD EPYC).", "r²SCAN relaxations from several starts, without symmetry, in our DFT code (64 atoms): 985 s on 16 vCPUs (Intel Xeon).", "r²SCAN search for lower electronic states in our DFT code (64 atoms): 1,078 s on 16 vCPUs (Intel Xeon).", "PBEsol stresses of the perfect crystal, for its volume, in our DFT code (1 atoms): 7 s on 8 vCPUs (AMD EPYC).", "PBEsol search for lower electronic states in our DFT code (64 atoms): 257 s on 16 vCPUs (Intel Xeon 6975P-C).", "RPBE stresses of the perfect crystal, for its volume, in our DFT code (1 atoms): 7 s on 8 vCPUs (AMD EPYC).", "RPBE search for lower electronic states in our DFT code (64 atoms): 682 s on 16 vCPUs (Intel Xeon).", "r²SCAN relaxation in our DFT code (216 atoms): 303 s on 16 vCPUs (Intel Xeon 6975P-C).", "r²SCAN residual resistivity in our DFT code, 3 runs (64 to 216 atoms): 75 to 788 s each on 16 vCPUs (AMD EPYC 9755, Intel Xeon 6975P-C).", "PBEsol residual resistivity in our DFT code (216 atoms): 472 s on 16 vCPUs (Intel Xeon 6975P-C).", "RPBE residual resistivity in our DFT code (216 atoms): 583 s on 16 vCPUs (Intel Xeon 6975P-C).", "LAK stresses of the perfect crystal, for its volume, in our DFT code (1 atoms): 7 s on 8 vCPUs (AMD EPYC).", "LAK residual resistivity in our DFT code, in which at least one calculation stopped for want of memory: 334 s on 16 vCPUs (Intel Xeon Platinum 8488C).", "LAK residual resistivity in our DFT code (216 atoms): 30 s on one H100.", "r²SCAN+SOC residual resistivity in our DFT code (64 atoms): 760 s on 16 vCPUs (Intel Xeon).", "r²SCAN single point on the perfect supercell in our DFT code, 2 runs (64 to 216 atoms): 17 to 57 s each on 16 vCPUs (AMD EPYC).", "PBEsol single point on the perfect supercell in our DFT code (216 atoms): 54 s on 16 vCPUs (AMD EPYC).", "RPBE single point on the perfect supercell in our DFT code (216 atoms): 72 s on 16 vCPUs (AMD EPYC).", "r²SCAN stresses of the perfect crystal, for its volume, in our DFT code (1 atoms): 6 s on 8 vCPUs (AMD EPYC)."]}